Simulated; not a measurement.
{"formula": "YCuGa2", "space_group": "R-3m", "property": "Bader charges", "method": {"name": "r²SCAN, with Bader's analysis of the density", "program": "our DFT code", "known_error": "In our tests on over 100 crystals, our DFT code's and VASP's mean charges of an element differed by 0.01 e in the median, and by about 0.3 e at most, in perchlorates, where our DFT code's match a calculation with all the electrons."}, "notes": ["A Bader charge is not an oxidation state: in a salt it's usually smaller, and in an alloy it also counts how the atoms share the space.", "Our own script averages the atoms' charges, and gives any maximum of the density on a bond between two like atoms of a non-metal or metalloid to those atoms.", "Electrons between the atoms, as in an electride, count as an atom's unless the density has a maximum there."], "values": {"mean_charges_e": {"Y": 1.66, "Cu": -0.47, "Ga": -0.6}, "mean_basin_volumes_Å3": {"Y": 16.8, "Cu": 16.3, "Ga": 20.7}}, "structure": {"cell": {"a": 4.099, "c": 15.376}, "sites": [["Y", "3a", 0, 0, 0], ["Cu", "3b", 0, 0, 0.5], ["Ga", "6c", 0, 0, 0.2129]], "relaxed_in": "r²SCAN", "starting_structure": "a calculated one from the Alexandria database"}, "ground_state": {"method": "r²SCAN", "program": "our DFT code", "energy_above_hull_meV_per_atom": 51, "magnetic_order": "none"}, "notes_on_the_results": {"notes": ["The remaining notes are on the crystal's structure and ground state.", "The crystal lies 51 meV per atom above another structure of this formula, one built by analogy with a form of CeCuGa₂, in space group Cmcm."]}, "run_times": {"this_property": ["Our DFT code, r²SCAN single point with Bader charges (4 atoms, 3,584 k-points): 38 s on 4 vCPUs (Intel Xeon)."]}}